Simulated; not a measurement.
{"formula": "ThS2Cl2", "space_group": "C2/m", "property": "band gap", "method": {"name": "HSE06, without phonons or spin–orbit coupling, but for the values that name the coupling", "program": "dft", "known_error": "In our tests on 150 semiconductors to which it gave 1 to 4 eV, HSE06 missed the measured gap by 0.3 eV on average, and was up to about 1 eV too narrow in ionic ones."}, "notes": ["HSE06's band edges were sought on its k-mesh, at points where the ground state's bands lie at or near their edges, and where its own levels pointed to a narrower gap. So a place that symmetry doesn't fix is usually taken from those bands, and is only rough.", "The change that spin–orbit coupling makes to the gap is from HSE06 made self-consistent with it.", "Coordinates of k are in the reciprocal axes of the conventional cell."], "caution": "The crystal's structure or ground state is in some doubt; see the notes after the results.", "values": {"band_gap_eV": 2.98, "gap_type": "indirect", "valence_top_at": "near k = (0.17, 0.5, −0.17)", "conduction_bottom_at": "near k = (0.53, 0, −0.56)", "least_direct_gap_eV": 3.02, "least_direct_gap_at": "near k = (0.53, 0, −0.56)", "band_gap_with_spin_orbit_eV": 2.98, "least_direct_gap_with_spin_orbit_eV": 3.02}, "structure": {"cell": {"a": 6.875, "b": 13.14, "c": 6.668, "beta": 111.35}, "sites": [["Th", "4g", 0, 0.1459, 0], ["S", "4i", 0.1411, 0, 0.3351], ["S", "4i", 0.326, 0, 0.1462], ["Cl", "8j", 0.2664, 0.2943, 0.2512]], "relaxed_in": "r²SCAN+rVV10", "starting_structure": "a calculated one from the Alexandria database"}, "ground_state": {"method": "r²SCAN+rVV10", "program": "dft", "energy_above_hull_meV_per_atom": 55, "band_gap_eV": 2.27, "band_gap_with_spin_orbit_eV": 2.27, "magnetic_order": "none"}, "notes_on_the_results": {"notes": ["The remaining notes are on the crystal's structure and ground state.", "The crystal's relaxation moved far from the starting structure."]}, "run_times": {"this_property": ["HSE06 single point with band energies, 2 runs (10 atoms): 12 s (36 k-points, bands at 5 k-points) and 17 s (20 k-points, bands at 3 k-points) on 16 vCPUs.", "HSE06+SOC single point with band energies (10 atoms, 20 k-points, bands at 3 k-points): 45 s on 16 vCPUs (AMD EPYC).", "Together these used 20 vCPU-minutes."]}}